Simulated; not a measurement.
{"formula": "NaCo2As3O10", "space_group": "P-1", "property": "electric field gradients and quadrupole couplings", "method": {"name": "r²SCAN+U (U = 2.3 eV on Co)", "program": "dft", "known_error": "In our tests on 74 crystals, none a known magnet or with a U, 83 quadrupole couplings lay typically 10% from the measured ones, but small ones can be far off, and in four salts with nearly degenerate d orbitals Fe's Mössbauer splittings were mostly 1.6 to 3 times too large."}, "notes": ["The gradients are for atoms at rest. Vzz is the tensor's principal value of largest size. A coupling is the size of eQVzz/h, for the isotope's tabulated quadrupole moment Q (Stone, IAEA, INDC(NDS)-0833, 2021). A site's number counts its element's sites in the structure's order.", "The gradients are those of the magnetic state, whose order, uneven filling of the orbitals or slight distortion can give a site a gradient or an asymmetry that the structure's symmetry forbids. Where it makes a site's atoms differ, the largest is given. An NQR line leaves out the hyperfine field of that order, which would split it.", "The remaining notes are on the crystal's structure and ground state.", "In our tests on oxides, the gap in r²SCAN with a U missed measured ones by 0.5 eV on average, and was about as often too wide as too narrow.", "r²SCAN+U can choose the wrong magnetic order, or give one to a crystal that really has none."], "caution": "Some of these results are doubtful; see the notes after them.", "structure": {"cell": {"a": 6.79, "b": 7.84, "c": 8.736, "alpha": 108.25, "beta": 108.26, "gamma": 100.17}, "sites": [["Na", "2i", 0.2452, 0.2019, 0.0514], ["Co", "2i", 0.0482, 0.851, 0.362], ["Co", "2i", 0.395, 0.67, 0.5616], ["As", "2i", 0.0415, 0.2435, 0.3294], ["As", "2i", 0.2653, 0.5729, 0.8792], ["As", "2i", 0.488, 0.1243, 0.7099], ["O", "2i", 0.0111, 0.0171, 0.2224], ["O", "2i", 0.0702, 0.698, 0.5224], ["O", "2i", 0.1024, 0.7189, 0.8599], ["O", "2i", 0.1251, 0.3768, 0.8761], ["O", "2i", 0.2297, 0.1006, 0.5863], ["O", "2i", 0.294, 0.384, 0.3922], ["O", "2i", 0.341, 0.7871, 0.3691], ["O", "2i", 0.4069, 0.5699, 0.7565], ["O", "2i", 0.4713, 0.7037, 0.0874], ["O", "2i", 0.4734, 0.0623, 0.2471]], "relaxed_in": "r²SCAN+U (U = 2.3 eV on Co)", "starting_structure": "a measured one from the Crystallography Open Database"}, "values": {"sites": {"Na": {"Vzz_1e21_V_per_m2": 1.32, "asymmetry": 0.88, "isotope": "23Na", "quadrupole_coupling_size_MHz": 3.33, "highest_NQR_line_MHz": 1.87}, "Co1": {"Vzz_1e21_V_per_m2": 10.1, "asymmetry": 0.17, "isotope": "59Co", "quadrupole_coupling_size_MHz": 102, "highest_NQR_line_MHz": 21.8}, "Co2": {"Vzz_1e21_V_per_m2": 8.37, "asymmetry": 1.0, "isotope": "59Co", "quadrupole_coupling_size_MHz": 85.0, "highest_NQR_line_MHz": 16.3}, "As1": {"Vzz_1e21_V_per_m2": 15.9, "asymmetry": 0.14, "Vzz_axis": "towards a neighbouring O", "isotope": "75As", "quadrupole_coupling_size_MHz": 119, "highest_NQR_line_MHz": 59.8}, "As2": {"Vzz_1e21_V_per_m2": -16.2, "asymmetry": 0.58, "Vzz_axis": "at 26° to its shortest bond (to O)", "isotope": "75As", "quadrupole_coupling_size_MHz": 121, "highest_NQR_line_MHz": 64.0}, "As3": {"Vzz_1e21_V_per_m2": 13.5, "asymmetry": 0.35, "Vzz_axis": "towards a neighbouring O", "isotope": "75As", "quadrupole_coupling_size_MHz": 101, "highest_NQR_line_MHz": 51.7}, "O1": {"Vzz_1e21_V_per_m2": 13.9, "asymmetry": 0.28, "isotope": "17O", "quadrupole_coupling_size_MHz": 8.63, "highest_NQR_line_MHz": 2.55}, "O2": {"Vzz_1e21_V_per_m2": 14.4, "asymmetry": 0.35, "isotope": "17O", "quadrupole_coupling_size_MHz": 8.92, "highest_NQR_line_MHz": 2.61}, "O3": {"Vzz_1e21_V_per_m2": 14.0, "asymmetry": 0.77, "isotope": "17O", "quadrupole_coupling_size_MHz": 8.64, "highest_NQR_line_MHz": 2.38}, "O4": {"Vzz_1e21_V_per_m2": 14.7, "asymmetry": 0.38, "isotope": "17O", "quadrupole_coupling_size_MHz": 9.08, "highest_NQR_line_MHz": 2.65}, "O5": {"Vzz_1e21_V_per_m2": 13.9, "asymmetry": 0.28, "isotope": "17O", "quadrupole_coupling_size_MHz": 8.63, "highest_NQR_line_MHz": 2.55}, "O6": {"Vzz_1e21_V_per_m2": 13.4, "asymmetry": 0.42, "isotope": "17O", "quadrupole_coupling_size_MHz": 8.28, "highest_NQR_line_MHz": 2.4}, "O7": {"Vzz_1e21_V_per_m2": 13.4, "asymmetry": 0.34, "isotope": "17O", "quadrupole_coupling_size_MHz": 8.28, "highest_NQR_line_MHz": 2.43}, "O8": {"Vzz_1e21_V_per_m2": 14.8, "asymmetry": 0.18, "isotope": "17O", "quadrupole_coupling_size_MHz": 9.14, "highest_NQR_line_MHz": 2.72}, "O9": {"Vzz_1e21_V_per_m2": 15.6, "asymmetry": 0.46, "isotope": "17O", "quadrupole_coupling_size_MHz": 9.65, "highest_NQR_line_MHz": 2.79}, "O10": {"Vzz_1e21_V_per_m2": 14.3, "asymmetry": 0.25, "isotope": "17O", "quadrupole_coupling_size_MHz": 8.83, "highest_NQR_line_MHz": 2.62}}}, "ground_state": {"method": "r²SCAN+U", "program": "dft", "energy_above_hull_meV_per_atom": 3, "magnetic_order": "antiferromagnetic"}, "notes_on_the_results": {"notes": ["By Löwdin's projections, As1's p orbital along the axis of Vzz holds 0.66 electrons, and the two across it 0.67 each on average; As2's p orbital along the axis of Vzz holds 0.66 electrons, and the two across it 0.66 each on average; As3's p orbital along the axis of Vzz holds 0.66 electrons, and the two across it 0.66 each on average. These counts move charge from anions to cations, so they compare only between sites with like neighbours, and to about 0.03 electron. In our tests an imbalance of under 0.2 electron followed the gradient poorly.", "Where the asymmetry is near 1, Vzz's sign and axis say little.", "The remaining notes are on the crystal's structure and ground state.", "The electrons with a U may settle in several states, and this is the lowest that a search found in this cell."]}, "run_times": {"this_property": ["r²SCAN+U single point with electric field gradients (64 atoms, 60 k-points, spin-polarised): 4.8 min on 16 vCPUs (AMD EPYC).", "r²SCAN+U single point (64 atoms, 60 k-points, spin-polarised): 4.4 min on 16 vCPUs (AMD EPYC).", "Together these used 2.4 vCPU-hours."]}}